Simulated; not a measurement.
{"formula": "BaInMoF6", "space_group": "P-3", "property": "infrared spectrum", "method": {"name": "r²SCAN+U (U = 2.7 eV on Mo), from the harmonic vibrations at Γ and the Born charges, with those charges from Berry phases, and with the electronic permittivity in HSE06", "program": "dft", "known_error": "In our tests of r²SCAN on 200 measured infrared and Raman lines of 41 crystals, half of the frequencies were within 1.6% and nine in ten within 7%, soft ones worst, but no intensity was compared with a measurement; none of those tests was on a magnet."}, "notes": ["In our tests HSE06's electronic permittivity was 5% below the measured one in MnO, and 7 to 25% below PBEsol+U's in four oxides.", "By symmetry, the optical modes are 8Ag + 8Eg, seen in Raman spectra alone; and 9Au + 9Eu, seen in infrared spectra alone.", "Only a few kinds of bond are examined in naming a mode's motion, so it may also stretch others.", "The lines are at their harmonic, transverse frequencies, and a negative one is imaginary. Stability away from Γ wasn't calculated. Intensities are areas, averaged over directions and for a mole of the formula as it's written. A relative one has the largest as 100, and is null where symmetry forbids the line. Brackets give the direction of the field that is absorbed. Only the main shares of the kinetic energy are given.", "The remaining notes are on the crystal's structure and ground state.", "The gap in r²SCAN+U may be too narrow, but a U on Mo or W can also open a gap in a crystal that is really a metal.", "r²SCAN+U can choose the wrong magnetic order, or give one to a crystal that really has none."], "caution": "Some of these results are doubtful; see the notes after them.", "structure": {"cell": {"a": 6.639, "c": 8.344}, "sites": [["Ba", "2d", "1/3", "2/3", 0.1918], ["In", "1a", 0, 0, 0], ["In", "1b", 0, 0, 0.5], ["Mo", "2d", "1/3", "2/3", 0.749], ["F", "6g", 0.0422, 0.3982, 0.6405], ["F", "6g", 0.0895, 0.6812, 0.8955]], "relaxed_in": "r²SCAN+U (U = 2.7 eV on Mo)", "starting_structure": "a calculated one from the Alexandria database"}, "values": {"infrared_active_lines": 18, "strongest_line_cm-1": null, "as_calculated_for_the_unstable_structure": {"strongest_line_cm-1": 417, "its_intensity_km_per_mol": 1233, "total_intensity_km_per_mol": 2570, "highest_polar_longitudinal_frequency_cm-1": 508, "lines": [{"frequency_cm-1": -28, "symmetry": "Au (∥ c)", "relative_intensity": 0, "raman_active": false, "kinetic_energy": "In 60%, F 36%"}, {"frequency_cm-1": 26, "symmetry": "Eu (⊥ c)", "relative_intensity": 7, "raman_active": false, "kinetic_energy": "In 82%"}, {"frequency_cm-1": 43, "symmetry": "Au (∥ c)", "relative_intensity": 1, "raman_active": false, "kinetic_energy": "In 88%"}, {"frequency_cm-1": 55, "symmetry": "Eg", "relative_intensity": null, "raman_active": true, "kinetic_energy": "Ba 47%, F 28%, Mo 25%"}, {"frequency_cm-1": 58, "symmetry": "Eu (⊥ c)", "relative_intensity": 2, "raman_active": false, "kinetic_energy": "F 81%, In 18%", "motion": "turns MoF₆ groups"}, {"frequency_cm-1": 61, "symmetry": "Ag", "relative_intensity": null, "raman_active": true, "kinetic_energy": "Ba 91%"}, {"frequency_cm-1": 69, "symmetry": "Au (∥ c)", "relative_intensity": 0, "raman_active": false, "kinetic_energy": "Ba 42%, F 35%, In 23%"}, {"frequency_cm-1": 80, "symmetry": "Eu (⊥ c)", "relative_intensity": 17, "raman_active": false, "kinetic_energy": "In 61%, F 30%"}, {"frequency_cm-1": 98, "symmetry": "Ag", "relative_intensity": null, "raman_active": true, "kinetic_energy": "Mo 61%, F 38%", "motion": "shifts MoF₆ groups"}, {"frequency_cm-1": 106, "symmetry": "Au (∥ c)", "relative_intensity": 8, "raman_active": false, "kinetic_energy": "F 52%, Ba 26%, Mo 19%"}, {"frequency_cm-1": 113, "symmetry": "Eu (⊥ c)", "relative_intensity": 14, "raman_active": false, "kinetic_energy": "Ba 58%, F 23%"}, {"frequency_cm-1": 125, "symmetry": "Eg", "relative_intensity": null, "raman_active": true, "kinetic_energy": "F 67%, Ba 21%"}, {"frequency_cm-1": 136, "symmetry": "Eg", "relative_intensity": null, "raman_active": true, "kinetic_energy": "F 58%, Ba 29%"}, {"frequency_cm-1": 150, "symmetry": "Au (∥ c)", "relative_intensity": 0, "raman_active": false, "kinetic_energy": "F 96%", "motion": "bends MoF₆ groups"}, {"frequency_cm-1": 159, "symmetry": "Eu (⊥ c)", "relative_intensity": 3, "raman_active": false, "kinetic_energy": "F 90%", "motion": "bends MoF₆ groups"}, {"frequency_cm-1": 165, "symmetry": "Ag", "relative_intensity": null, "raman_active": true, "kinetic_energy": "F 98%", "motion": "turns MoF₆ groups"}, {"frequency_cm-1": 185, "symmetry": "Eg", "relative_intensity": null, "raman_active": true, "kinetic_energy": "F 97%", "motion": "bends MoF₆ groups"}, {"frequency_cm-1": 188, "symmetry": "Eu (⊥ c)", "relative_intensity": 0, "raman_active": false, "kinetic_energy": "F 89%", "motion": "bends MoF₆ groups"}, {"frequency_cm-1": 203, "symmetry": "Au (∥ c)", "relative_intensity": 4, "raman_active": false, "kinetic_energy": "F 78%, Mo 22%", "motion": "bends MoF₆ groups"}, {"frequency_cm-1": 207, "symmetry": "Ag", "relative_intensity": null, "raman_active": true, "kinetic_energy": "F 97%", "motion": "bends MoF₆ groups"}, {"frequency_cm-1": 208, "symmetry": "Ag", "relative_intensity": null, "raman_active": true, "kinetic_energy": "F 88%", "motion": "bends MoF₆ groups"}, {"frequency_cm-1": 220, "symmetry": "Eg", "relative_intensity": null, "raman_active": true, "kinetic_energy": "F 91%", "motion": "bends MoF₆ groups"}, {"frequency_cm-1": 237, "symmetry": "Eu (⊥ c)", "relative_intensity": 13, "raman_active": false, "kinetic_energy": "F 87%", "motion": "bends MoF₆ groups"}, {"frequency_cm-1": 265, "symmetry": "Eg", "relative_intensity": null, "raman_active": true, "kinetic_energy": "F 93%", "motion": "bends MoF₆ groups"}, {"frequency_cm-1": 271, "symmetry": "Au (∥ c)", "relative_intensity": 0, "raman_active": false, "kinetic_energy": "F 100%", "motion": "bends MoF₆ groups"}, {"frequency_cm-1": 275, "symmetry": "Ag", "relative_intensity": null, "raman_active": true, "kinetic_energy": "F 100%", "motion": "bends MoF₆ groups"}, {"frequency_cm-1": 398, "symmetry": "Au (∥ c)", "relative_intensity": 36, "raman_active": false, "kinetic_energy": "F 70%, Mo 30%", "motion": "stretches Mo–F antisymmetrically"}, {"frequency_cm-1": 398, "symmetry": "Eu (⊥ c)", "relative_intensity": 0, "raman_active": false, "kinetic_energy": "F 100%", "motion": "stretches Mo–F antisymmetrically"}, {"frequency_cm-1": 412, "symmetry": "Eg", "relative_intensity": null, "raman_active": true, "kinetic_energy": "F 98%", "motion": "stretches Mo–F antisymmetrically"}, {"frequency_cm-1": 417, "symmetry": "Eu (⊥ c)", "relative_intensity": 100, "raman_active": false, "kinetic_energy": "F 63%, Mo 37%", "motion": "stretches Mo–F antisymmetrically"}, {"frequency_cm-1": 437, "symmetry": "Eg", "relative_intensity": null, "raman_active": true, "kinetic_energy": "F 67%, Mo 32%", "motion": "stretches Mo–F antisymmetrically"}, {"frequency_cm-1": 452, "symmetry": "Ag", "relative_intensity": null, "raman_active": true, "kinetic_energy": "F 76%, Mo 23%", "motion": "stretches Mo–F antisymmetrically"}, {"frequency_cm-1": 497, "symmetry": "Au (∥ c)", "relative_intensity": 1, "raman_active": false, "kinetic_energy": "F 99%", "motion": "stretches Mo–F symmetrically"}, {"frequency_cm-1": 499, "symmetry": "Ag", "relative_intensity": null, "raman_active": true, "kinetic_energy": "F 96%", "motion": "stretches Mo–F"}]}}, "ground_state": {"method": "r²SCAN+U", "program": "dft", "energy_above_hull_meV_per_atom": 111, "magnetic_order": "antiferromagnetic", "kind_of_order_is_decided_in_this_method": false}, "notes_on_the_results": {"notes": ["No line or strength counts as a value, since the structure is unstable.", "The Born charges, as means over directions and each element's atoms, are 2.73 for Ba, 1.81 for In, 3.35 for Mo and −1.32 for F. A line's dipole needn't follow from the mean Born charges, since their principal values run from 0.73 to 2.41 for In and from −2.24 to −0.65 for F.", "An imaginary frequency means that in r²SCAN+U the crystal would distort along that vibration. Moving the atoms along the vibration at 28i cm⁻¹ would lower the space group to P3.", "The remaining notes are on the crystal's structure and ground state.", "The crystal's relaxation began in space group P-31c with 18 atoms in the primitive cell, and didn't keep that symmetry.", "The lowest calculated mixture of competing phases rests on the fitted energy of Mo, with which that metal's compounds are usually off by 0.1 eV for each of its atoms, and seldom by over 0.3. Alloys and other metal-rich compounds of Mo are left out in r²SCAN+U, and one of them might lower the mixture.", "The magnetic order is undecided, since the lowest states are too close to rank with confidence.", "The gap depends on the order: in r²SCAN+U and on the same k-points, another state, with a net moment of 3.0 μB per formula unit, has a gap that is 0.16 eV narrower."]}, "run_times": {"this_property": ["r²SCAN+U finite-difference Γ-point phonons with their ground state (18 atoms, 4×4×4 k-mesh, spin-polarised): 6.5 min on 16 vCPUs (Intel Xeon).", "r²SCAN+U single point with Berry-phase polarisation, 19 runs (18 atoms, 100 k-points, spin-polarised): 25 to 80 s each on 16 vCPUs (Intel Xeon), summing to 13 min.", "HSE06 single point (18 atoms, 18 k-points, spin-polarised): 76 s on 16 vCPUs (Intel Xeon).", "HSE06 DFPT permittivity and Born charges with their ground state (18 atoms, 18 k-points, further k-points of its own for the field's response, spin-polarised): 4.2 min on 32 vCPUs (Intel Xeon).", "Together these used 7.8 vCPU-hours."]}}